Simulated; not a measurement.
{"material": "amorphous Si₁₁Se₈₉", "family": "selector and phase-change alloys", "design": {"base": "Se", "second": "Si", "second_percent": 11, "third": null, "third_percent": 0, "fourth": null, "fourth_percent": 0}, "nominal_atomic_percent": {"Se": 89.0, "Si": 11.0}, "method": "One cell of this glass, which learned potentials quenched from the melt and DFT then relaxed. One cell's values scatter about the glass's. The melts were cooled under a load, which was chosen to bring six trial glasses near their measured densities. So fast a quench leaves more disorder than a real glass has, and the composition may really crystallise or unmix. VASP then calculated the cells in r²SCAN+rVV10 at one k-point, without spin. A cell counts as relaxed if no force is over 0.15 eV/Å. A learned potential proposes how the ions follow a strain or a field, and directions in which it slides are pinned. That can leave one cell's modulus a fifth too high. The moduli are Voigt's averages, an upper bound. Neighbours are counted within 0.4 Å of the sum of their covalent radii but not across four-membered rings, and their means are over the atoms. The mean bond length averages each kind of bond's median. The formation energy is from the elements' crystals and molecules, whose runs had their own cutoff and k-meshes, with no correction. The electrons' responses are plain r²SCAN's. The spectrum is of independent electrons on a finer mesh, with the empty bands raised by HSE06's shift. Tauc's line is fitted where α is 100,000 to 400,000 per cm. The index is at 1550 nm, from that spectrum alone. The index leaves out the defects' absorption, below the Tauc gap or under 0.25 eV in r²SCAN. A nearly gapless cell's index can be a fifth from the others'.", "check_against_measurements": {"summary": "Against measurements on chalcogenide films and glasses, this method's mean error, and its root-mean-square error in a change, were: density 3% low and 4% (32 cases, and 1 with no value); Young's modulus 14% low and 20% (32 cases); index 7% high and 11% (18 cases); dielectric constant κ 4% high and 24% (8 cases, and 2 with no value); Tauc gap 22% low and 29% (27 cases). Over amorphous materials of all sorts, they were 1% high and 2% for 50 bond lengths, and 1% high and 13% for 53 coordination numbers. Between like materials the Tauc gap did no better than predicting no change. There were too few cases to judge dielectric constant κ. No formation energy or thermal conductivity was compared.", "properties": {"density": {"bar": "met", "least_change_taken_as_resolved": "10%"}, "Young's modulus": {"bar": "missed, with an error in a change of 20%, against a bar of 13% and 44% for predicting no change", "least_change_taken_as_resolved": "22%"}, "refractive index": {"bar": "missed, with an error in a change of 11%, against a bar of 3.5% and 22% for predicting no change", "least_change_taken_as_resolved": "13%"}, "mean bond length": {"bar": "missed, with an error in a change of 2.7% among films, against a bar of 2% and 22% for predicting no change", "least_change_taken_as_resolved": "4%"}, "mean coordination number": {"bar": "missed, with an error in a change of 13% (15% among films), against a bar of 10% and 69% for predicting no change", "least_change_taken_as_resolved": "17%"}}, "failed": {"Tauc gap, between like materials": "an error in a change of 29%, against a bar of 9% and 24% for predicting no change"}}, "atoms_in_the_cell": {"Se": 89, "Si": 11}, "density_g_per_cm3": 3.96, "youngs_modulus_gpa": 12.085, "mean_coordination": 2.22, "mean_bond_length_angstrom": 2.338, "formation_energy_ev_per_atom": -0.069, "bulk_modulus_gpa": 10.593, "shear_modulus_gpa": 4.613, "failures": [], "structure_from_the_learned_potential": {"cubic_cell_side_angstrom": 14.549, "positions_angstrom": {"Se": [[0.754, 7.225, 0.373], [8.826, 13.509, 0.521], [6.601, 5.573, 5.11], [14.189, 8.895, 9.43], [7.991, 6.838, 3.758], [0.986, 10.174, 1.73], [6.909, 3.365, 0.246], [12.975, 6.281, 3.578], [2.621, 6.896, 3.165], [2.129, 12.518, 4.457], [13.781, 10.311, 6.145], [3.209, 12.534, 11.326], [7.682, 10.54, 9.158], [12.312, 3.461, 6.139], [0.221, 0.975, 13.712], [2.086, 10.516, 14.204], [6.126, 1.346, 1.185], [14.453, 3.331, 13.588], [2.004, 2.109, 7.542], [8.022, 0.367, 2.208], [6.853, 12.135, 12.169], [0.558, 12.288, 2.562], [7.887, 13.763, 7.561], [0.841, 5.396, 6.214], [13.538, 11.371, 12.138], [4.364, 10.029, 14.306], [0.026, 0.545, 3.792], [7.421, 6.736, 11.273], [9.437, 10.907, 5.472], [3.117, 5.189, 8.434], [4.429, 4.335, 11.882], [10.735, 9.265, 4.262], [0.931, 3.039, 5.686], [14.062, 6.436, 13.101], [2.72, 7.584, 8.638], [6.865, 10.518, 2.688], [14.193, 4.387, 2.708], [5.545, 0.417, 10.297], [5.477, 12.369, 2.737], [5.376, 4.211, 3.587], [12.196, 7.063, 7.147], [10.067, 4.265, 5.902], [2.103, 0.662, 0.551], [0.775, 8.544, 5.557], [11.119, 10.994, 9.166], [9.188, 7.21, 14.067], [6.41, 13.89, 5.68], [10.581, 6.513, 1.453], [5.441, 7.379, 10.028], [11.337, 8.096, 11.288], [3.799, 13.529, 13.387], [3.789, 11.084, 3.915], [5.854, 6.947, 1.112], [10.295, 4.879, 9.649], [1.123, 6.031, 11.406], [7.358, 10.043, 4.955], [9.925, 10.973, 13.118], [12.395, 1.24, 3.034], [3.084, 4.252, 0.877], [4.389, 14.275, 6.682], [9.77, 2.432, 12.542], [2.888, 8.732, 6.576], [0.245, 13.36, 8.516], [9.42, 0.872, 6.973], [7.213, 9.926, 11.347], [13.315, 1.197, 10.488], [7.419, 3.063, 12.553], [0.721, 14.499, 10.65], [9.153, 5.119, 2.512], [12.306, 9.128, 0.311], [1.515, 1.841, 2.552], [9.704, 1.591, 10.344], [9.423, 13.836, 10.529], [11.238, 13.998, 3.931], [2.865, 2.648, 11.214], [10.836, 14.37, 14.266], [12.399, 12.876, 0.782], [5.499, 11.401, 8.672], [13.985, 3.378, 9.818], [1.878, 11.748, 8.294], [6.709, 4.035, 8.859], [8.508, 7.151, 7.655], [12.719, 10.463, 4.072], [4.589, 7.728, 13.823], [4.26, 2.123, 6.983], [11.319, 14.214, 6.284], [5.617, 0.53, 12.666], [11.559, 13.251, 9.529], [1.5, 10.177, 10.028]], "Si": [[5.357, 12.708, 10.543], [8.185, 5.698, 9.406], [10.62, 8.805, 13.347], [13.181, 5.536, 5.767], [4.94, 5.169, 9.786], [0.887, 3.772, 11.545], [10.34, 5.803, 7.539], [4.296, 5.683, 2.208], [12.541, 9.944, 10.657], [12.062, 11.175, 13.876], [1.408, 5.552, 1.762]]}}, "structure_relaxed_by_dft": {"cubic_cell_side_angstrom": 14.544, "positions_angstrom": {"Se": [[0.999, 7.396, 0.117], [8.532, 13.488, 0.178], [7.159, 6.024, 4.61], [14.066, 8.834, 9.898], [8.833, 6.734, 3.173], [0.854, 10.307, 1.602], [7.264, 3.389, 0.051], [12.982, 6.706, 3.631], [2.764, 7.183, 3.095], [2.323, 12.399, 4.303], [14.081, 10.709, 6.393], [3.355, 12.518, 11.451], [7.445, 10.777, 8.435], [12.392, 3.688, 5.971], [0.364, 0.91, 14.03], [2.129, 10.708, 14.168], [6.182, 1.498, 0.991], [14.429, 3.223, 13.831], [1.633, 2.399, 7.616], [7.892, 0.29, 2.023], [7.154, 12.202, 11.653], [0.652, 12.43, 2.494], [7.699, 13.892, 7.008], [0.865, 5.729, 6.17], [12.744, 11.251, 12.482], [4.396, 10.207, 14.416], [0.173, 0.6, 4.03], [7.329, 6.664, 11.398], [9.55, 11.379, 5.492], [2.919, 5.315, 8.585], [4.296, 4.315, 11.958], [10.935, 9.647, 4.517], [0.831, 3.381, 5.643], [13.976, 6.502, 13.16], [2.627, 7.68, 8.857], [7.185, 10.629, 2.667], [14.124, 4.85, 2.652], [5.437, 0.426, 10.015], [5.583, 12.295, 2.602], [5.668, 4.545, 3.48], [12.128, 7.201, 7.283], [10.1, 4.419, 5.89], [2.297, 0.784, 0.835], [0.885, 8.806, 5.726], [11.021, 10.746, 9.08], [9.314, 6.082, 13.764], [5.857, 14.015, 5.555], [10.96, 5.135, 0.683], [5.384, 7.449, 10.174], [11.063, 7.847, 11.338], [4.04, 13.731, 13.347], [3.842, 10.894, 3.566], [5.948, 7.005, 0.937], [10.169, 4.751, 9.631], [0.81, 5.861, 11.339], [7.585, 10.262, 4.971], [9.242, 10.115, 13.759], [12.628, 1.14, 2.949], [3.045, 4.375, 1.01], [4.124, 14.421, 7.057], [10.151, 2.123, 12.414], [2.958, 8.804, 6.802], [0.807, 13.62, 8.615], [8.874, 1.391, 6.598], [7.642, 10.1, 10.646], [13.254, 0.795, 10.855], [7.867, 2.904, 12.407], [0.872, 14.374, 10.881], [9.803, 4.607, 2.597], [11.98, 8.49, 0.521], [1.65, 1.947, 2.788], [9.856, 1.329, 10.185], [9.857, 13.552, 10.193], [11.292, 14.203, 4.128], [2.77, 2.597, 11.293], [10.763, 13.921, 14.364], [11.815, 12.251, 1.207], [5.103, 11.28, 8.544], [13.698, 3.017, 10.157], [1.886, 11.517, 8.692], [6.521, 4.106, 8.869], [8.452, 7.214, 7.8], [12.943, 10.8, 4.329], [4.749, 7.987, 13.713], [3.921, 2.258, 7.171], [10.986, 0.444, 6.346], [5.841, 0.55, 12.35], [12.028, 12.863, 9.24], [1.207, 10.298, 10.577]], "Si": [[5.357, 12.707, 10.318], [8.08, 5.675, 9.48], [10.349, 8.114, 13.501], [13.175, 5.831, 5.771], [4.798, 5.248, 9.907], [0.738, 3.614, 11.72], [10.292, 5.878, 7.622], [4.377, 5.869, 2.135], [12.172, 9.786, 10.831], [11.447, 10.58, 14.257], [1.456, 5.874, 1.745]]}}, "run_times": ["melt and quench on a learned NEP in LAMMPS, and an anneal on PET-MAD-S 1.6, 6 runs (100 atoms): 1,051 to 1,224 s each on 4 vCPUs (AMD EPYC).", "r²SCAN+rVV10 relaxation in VASP, 6 runs (100 atoms): 1,318 to 1,938 s each on 16 vCPUs (AMD EPYC).", "r²SCAN response to a field in VASP, 4 runs (100 atoms): 1,537 to 2,838 s each on 16 vCPUs (AMD EPYC).", "r²SCAN+rVV10 force constants in VASP, 4 runs (100 atoms): 404 to 847 s each on 16 vCPUs (AMD EPYC, Intel Xeon).", "r²SCAN+rVV10 elastic constants in VASP, 6 runs (100 atoms): 848 to 1,356 s each on 16 vCPUs (AMD EPYC, Intel Xeon).", "HSE06 levels in VASP, 4 runs (100 atoms): 176 to 279 s each on 16 vCPUs (AMD EPYC).", "r²SCAN optical spectrum in VASP, 4 runs (100 atoms): 420 to 645 s each on 16 vCPUs (AMD EPYC, Intel Xeon)."]}